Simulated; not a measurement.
{"formula": "CeFe4P12", "space_group": "Im-3", "property": "point defect", "of": {"defect": "C on P's site"}, "method": {"name": "r²SCAN supercell at one k-point, searched from several starting structures in PBEsol, corrected for its size, and set against HSE06's band edges", "program": "VASP 6.6.1, with our DFT code for the band edges and the permittivity, our DFT code for the search for higher spins, and pydefect 0.10.1 for the correction", "known_error": "Twenty-four acceptors' levels were 0.26 eV from measured ones on average, and mostly too deep; formation energies were 0.5 eV off for Schottky and Frenkel pairs, nearly all in halides, and a like calculation of neutral oxygen vacancies was 0.8 eV off."}, "notes": ["Charges from +1 to −1 were calculated, in a supercell of 68 atoms whose images lie 11.0 Å apart. There, at one mean-value k-point, away from Γ, VASP relaxed nine defect structures with PBEsol, and then, with r²SCAN, the best at each charge that the defect held. A relaxation stops, often at its first step in the second functional, once it is predicted to gain under 4 meV more in the first or 8 meV in the second, and that gain is counted. One that runs out of steps may have up to 50 meV left. The size correction (after Kumagai and Oba) uses a static permittivity of 38.", "The remaining notes are on the crystal's structure and ground state.", "r²SCAN leaves the 4f electron of trivalent Ce at the Fermi level, which can make an insulator a metal. A partly filled 4f shell has several states in r²SCAN, and a calculation can end in one that is up to 0.1 eV per atom above the lowest."], "caution": "Some of these results are doubtful; see the notes after them.", "structure": {"cell": {"a": 7.761}, "sites": [["Ce", "2a", 0, 0, 0], ["Fe", "8c", 0.25, 0.25, 0.25], ["P", "24g", 0, 0.151, 0.3513]], "relaxed_in": "r²SCAN", "starting_structure": "a calculated one from the Materials Project"}, "values": {"host_band_gap_eV": 1.15, "stable_charges": [-1], "further_charges_may_be_stable": true, "transition_levels": [], "formation_energy_with_fermi_level_at_valence_band_top_eV": {"-1": 3.76}, "formation_energy_with_fermi_level_in_mid_gap_eV": 3.18, "growth_for_these_energies": {"favours_the_defect": "most", "chemical_potentials_from_elements_at_0_K_eV": {"C": 0.0, "P": -0.43}, "in_equilibrium_with": ["elemental C", "solid CeP from the Materials Project", "solid FeP from the Materials Project"]}}, "ground_state": {"method": "r²SCAN", "program": "our DFT code", "energy_above_hull_meV_per_atom": 0, "magnetic_order": "none"}, "notes_on_the_results": {"notes": ["Aligned by the mean electrostatic potential, HSE06's valence-band top lies 0.43 eV below r²SCAN's, and its conduction-band bottom 0.16 eV above r²SCAN's, whose gap is 0.56 eV with the supercell's settings. Unless it is said below, a deep level stays put while those edges move, so its depth changes by that edge's shift.", "At a charge of −1, it has 2 P at 2.01 to 2.05 Å and 2 Fe at 2.25 Å, where P had 2 Fe at 2.23 Å and 2 P at 2.31 to 2.34 Å. At a charge of +1, with two unpaired electrons and 71% of the atoms' spin on two Fe, it has 2 P at 1.96 to 1.99 Å and 2 Fe at 2.17 to 2.21 Å, where P had 2 Fe at 2.23 Å and 2 P at 2.31 to 2.34 Å.", "Where a closed shell's last filled and first empty orbitals lay close in energy and were at least partly localised, our DFT code relaxed it in r²SCAN both without spin and as a triplet. For the charge of +1, where they lay 0.47 eV apart, the triplet was then relaxed in VASP too, and there it lies 0.37 eV lower than the closed shell, and so takes its place. The same test on that triplet gave a quintet, which puts an electron into the conduction band, and so isn't counted as a state of the defect; its total energy is 0.35 eV higher than the triplet's. No state with opposed spins and no net moment was sought.", "Much of the conduction-band bottom lies on Ce, whose 4f levels r²SCAN misplaces, so the defect's levels are less sure than usual.", "At a charge of +1, but for the move of the valence-band top to HSE06's, holes are bound hardly more deeply than in the perfect crystal, if at all, and may lie on the host. So that charge isn't counted. Whether a charge more positive than −1 is stable isn't known, since that turns on an energy that this method can't give.", "These numbers aren't settled, and are only for information. With the Fermi level at the valence-band top, the formation energy came out at 2.98 eV at a charge of +1 and 3.71 eV at 0. Counted from the valence-band top, the runs put the level (+1/−1) at 0.39 eV.", "Each charge's spin was chosen at a k-point that splits degenerate levels, and in PBEsol unless another came close there or a triplet was run as above, so a higher one may be the true one. Only the nearest neighbours are listed, so longer bonds may be left out. HSE06 may make the gap of a non-magnetic compound of Fe far too wide, as it does pyrite's by over 1 eV, so levels may lie nearer one edge or both than is given. The edges' error also passes into the formation energies of charged states, and of those with a shallow or localised carrier.", "The remaining notes are on the crystal's structure and ground state.", "At its size, the gap in r²SCAN is typically 20 to 40% too narrow, by our tests, and can be under half the real one."]}, "run_times": {"this_property": ["Our DFT code, r²SCAN single point (17 atoms, 4×4×4 k-mesh): 22 s on 4 vCPUs (Intel Xeon Platinum 8175M).", "Our DFT code, HSE06 single point with band energies (17 atoms, 4×4×4 k-mesh, bands at 1 k-point): 54 s on 16 vCPUs (Intel Xeon).", "Our DFT code, r²SCAN single point with band energies (17 atoms, 5×5×5 k-mesh, bands at 4 k-points): 10 s on 4 vCPUs (Intel Xeon).", "Our DFT code, r²SCAN DFPT Γ-point phonons, permittivity and Born charges with their ground state (17 atoms, 6×6×6 k-mesh, 8×8×8 k-mesh for the field's response in a reduced basis): 9.9 min on 16 vCPUs (AMD EPYC).", "pydefect, finite-size charge corrections, 11 runs: 2 to 4 s each on 4 vCPUs, summing to 32 s.", "Our DFT code, r²SCAN relaxation of a supercell's atoms, to compare its spins, 4 runs (68 atoms, 1 k-point): from 75 s (3 steps) to 19 min (spin-polarised, 13 steps) on 4 vCPUs (Intel Xeon), summing to 31 min.", "Its runs, timed or not, include those on the perfect crystal, and any on an element, but not those behind its hull of competing phases."]}}